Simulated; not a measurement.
{"formula": "LiCdSb", "space_group": "F-43m", "property": "Bader charges", "method": {"name": "r²SCAN+rVV10, with Bader's analysis of the density", "program": "our DFT code", "known_error": "In our tests on over 100 crystals, our DFT code's and VASP's mean charges of an element differed by 0.01 e in the median, and by about 0.3 e at most, in perchlorates, where our DFT code's match a calculation with all the electrons."}, "notes": ["A Bader charge is not an oxidation state: in a salt it's usually smaller, and in an alloy it also counts how the atoms share the space.", "Our own script averages the atoms' charges, and gives any maximum of the density on a bond between two like atoms of a non-metal or metalloid to those atoms.", "The values leave out spin–orbit coupling.", "The remaining notes are on the crystal's structure and ground state.", "Without spin–orbit coupling, a narrow gap in r²SCAN+rVV10 of a compound of Sb, Te, Hg or Tl can be too wide as well as too narrow.", "With spin–orbit coupling a gap in r²SCAN+rVV10 is usually too narrow, so it needn't be nearer the real one than the gap without."], "values": {"mean_charges_e": {"Li": 0.88, "Cd": 0.28, "Sb": -1.16}, "mean_basin_volumes_Å3": {"Li": 4.1, "Cd": 26.0, "Sb": 43.4}}, "structure": {"cell": {"a": 6.648}, "sites": [["Li", "4a", 0, 0, 0], ["Cd", "4b", 0.5, 0.5, 0.5], ["Sb", "4c", 0.25, 0.25, 0.25]], "relaxed_in": "r²SCAN+rVV10", "starting_structure": "a calculated one from the Open Quantum Materials Database"}, "ground_state": {"method": "r²SCAN+rVV10", "program": "our DFT code", "energy_above_hull_meV_per_atom": 0, "magnetic_order": "none"}, "run_times": {"this_property": ["Our DFT code, r²SCAN+rVV10 single point with Bader charges (3 atoms, 8×8×8 k-mesh): 5 s on 4 vCPUs (AMD EPYC)."]}}